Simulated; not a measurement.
{"formula": "Ba5In4Te4S7", "space_group": "Imm2", "property": "a U for most anions' p and metals' d shells, and the gap", "method": {"name": "ACBN0, starting from the crystal as relaxed in r²SCAN+rVV10", "program": "Octopus 16.4; Quantum ESPRESSO 7.5", "run_in": "PBEsol+U by ACBN0", "as_run": ["Octopus calculated a U, less its J, for each shell below, from its own orbitals and occupations by ACBN0, self-consistently in PBEsol, without spin or spin–orbit coupling and with no atom moved."], "by_quantity": ["band gap: PBEsol with ACBN0's U's"], "in_general": "ACBN0 gives most anions' p shells and most metals' filled or filling d shells a U, from their Hartree–Fock energy, self-consistently in PBEsol without spin–orbit coupling. Its orbitals aren't orthogonalised, which can change gaps by 1 eV. A magnet starts from its ground state's order, and its orbitals' states aren't searched. On 67 crystals, four magnetic, our tests missed measured gaps by 0.5 eV on average, and by up to 2.4. Octopus calculates the U's and the bands, and Quantum ESPRESSO checks the gap with the same U's. Our own scripts read the gaps from them."}, "notes": ["Octopus calculated a U, less its J, for each shell below, from its own orbitals and occupations by ACBN0, self-consistently in PBEsol, without spin or spin–orbit coupling and with no atom moved.", "The band edges were sought on the k-mesh, and at the ground state's own edges and nearest valleys."], "values": {"band_gap_by_ACBN0_in_eV": 1.4, "mean_U_of_the_most_electronegative_anion's_p_shell_by_ACBN0_in_eV": 2.6}, "structure": {"cell": {"a": 4.391, "b": 39.104, "c": 7.361}, "sites": [["Ba", "2a", 0, 0, 0], ["Ba", "4d", 0, 0.1134, 0.1506], ["Ba", "4d", 0, 0.1846, 0.6505], ["In", "4d", 0, 0.302, 0.6298], ["In", "4d", 0, 0.4458, 0.0092], ["Te", "4d", 0, 0.0893, 0.6524], ["Te", "4d", 0, 0.2407, 0.0633], ["S", "2b", 0, 0.5, 0.1831], ["S", "4d", 0, 0.3418, 0.8835], ["S", "4d", 0, 0.3474, 0.3977], ["S", "4d", 0, 0.4476, 0.6744]], "relaxed_in": "r²SCAN+rVV10", "starting_structure": "a measured one from the Crystallography Open Database"}, "notes_on_the_results": {"notes": ["Hubbard U: In1 4d 16.00, In2 4d 16.01, S1 3p 2.76, S2 3p 2.53, S3 3p 2.35, S4 3p 2.87, Te1 5p 0.88 and Te2 5p 0.85 eV. No other shell gets one. A state counts towards a U by its share on that shell, so the U is smaller, often by half, where the shell's band mixes with another.", "Band gap: those U's give 1.40 eV (Quantum ESPRESSO, which checks it, gives 1.41 eV). It is direct. In plain PBEsol, on the same structure, the gap is 1.14 eV."]}, "run_times": {"this_calculation": ["Octopus, PBEsol ACBN0 self-consistent DFT+U ground state with a second run without U (20 atoms, 16 k-points, 52×118×26 real-space grid): 2.9 h on 32 vCPUs (Intel Xeon)."]}}